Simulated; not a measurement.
{"series": "Bi in the voids of amorphous diborides", "what_changes": "the metal", "about": "These values are gathered from the members' own records, and the series may have further members that aren't given here. A pair of members is compared in the methods that have both. The methods disagree on it if two put it in opposite orders, each by more than any stated margin, and it's otherwise too close to tell if one is within that margin. Signs are counted likewise. A percentage is null where the mean size is within the margin. Agreement between methods doesn't show that they're right.", "quantities": [{"quantity": "the mean solution energy of an extra atom that was put into a void, against its element, in eV", "methods_and_checks": ["Plane-wave PAW DFT, on paths that a learned potential proposed, in cells of 100 to 120 atoms that learned potentials quenched. The other methods are single points on them, and PBEsol's and RPBE's are scaled to their own volumes. This missed its check. It rests on three loose measurements of Cu's activation energy, with a mark of 25% on average. The last probably includes the energy of solution, and our mean top over the element is 58% under it. We found no value that we could use for amorphous Ta–N, Ta–Si–N, Ti–Si–N, W–N or a carbide. In 32 scored cases in metallic glasses the same barrier was on average 53% off, and too low in all. So these single hops' barriers and rates shouldn't be taken for those of long-range diffusion. No solution energy was checked. Sites differ, so in nitrides and carbides a case's mean solution energy has a standard error of about 0.24 eV (34% of its typical size), and its mean barrier one of 0.23 eV (18%). In other hosts those are 0.16 eV (26%) and 0.18 eV (16%)."], "members": [{"member": "amorphous TiB₂"}, {"member": "amorphous ZrB₂", "note": "In 3 of 6 places it took a host atom's site. Its record has doubts on 1 of 6 places.", "PBEsol": 2.8, "RPBE": 3.06}, {"member": "amorphous TaB₂", "note": "In 4 of 6 places it took a host atom's site. Its record has doubts on 1 of 6 places.", "r²SCAN": 4.86, "PBEsol": 4.24, "RPBE": 4.54}]}, {"quantity": "the mean barrier of the lowest single hop that was found from where it came to rest, in eV", "methods_and_checks": ["Plane-wave PAW DFT, on paths that a learned potential proposed, in cells of 100 to 120 atoms that learned potentials quenched. The other methods are single points on them, and PBEsol's and RPBE's are scaled to their own volumes. This missed its check. It rests on three loose measurements of Cu's activation energy, with a mark of 25% on average. The last probably includes the energy of solution, and our mean top over the element is 58% under it. We found no value that we could use for amorphous Ta–N, Ta–Si–N, Ti–Si–N, W–N or a carbide. In 32 scored cases in metallic glasses the same barrier was on average 53% off, and too low in all. So these single hops' barriers and rates shouldn't be taken for those of long-range diffusion. No solution energy was checked. Sites differ, so in nitrides and carbides a case's mean solution energy has a standard error of about 0.24 eV (34% of its typical size), and its mean barrier one of 0.23 eV (18%). In other hosts those are 0.16 eV (26%) and 0.18 eV (16%)."], "members": [{"member": "amorphous TiB₂", "note": "Its record has doubts on 3 of 6 places.", "r²SCAN": 4.77, "PBEsol": 4.89, "RPBE": 4.59}, {"member": "amorphous ZrB₂", "note": "In 3 of 6 places it took a host atom's site. Its record has doubts on 1 of 6 places.", "r²SCAN": 3.31, "PBEsol": 3.43, "RPBE": 3.2}, {"member": "amorphous TaB₂", "note": "3 of 6 places gave a value. In 4 of 6 places it took a host atom's site. Its record has doubts on 1 of 6 places.", "PBEsol": 4.22, "RPBE": 3.87}]}, {"quantity": "the mean energy at that hop's top, against the guest's element, in eV", "methods_and_checks": ["Plane-wave PAW DFT, on paths that a learned potential proposed, in cells of 100 to 120 atoms that learned potentials quenched. The other methods are single points on them, and PBEsol's and RPBE's are scaled to their own volumes. This missed its check. It rests on three loose measurements of Cu's activation energy, with a mark of 25% on average. The last probably includes the energy of solution, and our mean top over the element is 58% under it. We found no value that we could use for amorphous Ta–N, Ta–Si–N, Ti–Si–N, W–N or a carbide. In 32 scored cases in metallic glasses the same barrier was on average 53% off, and too low in all. So these single hops' barriers and rates shouldn't be taken for those of long-range diffusion. No solution energy was checked. Sites differ, so in nitrides and carbides a case's mean solution energy has a standard error of about 0.24 eV (34% of its typical size), and its mean barrier one of 0.23 eV (18%). In other hosts those are 0.16 eV (26%) and 0.18 eV (16%)."], "members": [{"member": "amorphous TiB₂"}, {"member": "amorphous ZrB₂", "note": "In 3 of 6 places it took a host atom's site. Its record has doubts on 1 of 6 places.", "r²SCAN": 6.41, "PBEsol": 6.23, "RPBE": 6.26}, {"member": "amorphous TaB₂", "note": "3 of 6 places gave a value. In 4 of 6 places it took a host atom's site. Its record has doubts on 1 of 6 places.", "r²SCAN": 8.6, "PBEsol": 8.12, "RPBE": 8.12}]}]}